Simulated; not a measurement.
{"formula": "Co4MnSe8", "space_group": "F-43m", "property": "band gap", "method": {"name": "HSE06, without phonons or spin–orbit coupling", "program": "dft", "known_error": "In our tests HSE06 and r²SCAN disagreed on which magnets are half-metals, as on Co₂MnSi and Co₂FeSi, and we have no test of one spin's gap against measurement."}, "notes": ["HSE06 exaggerates a metal's splitting of the spins, and can make a half-metal of one that really has no such gap, or no moments.", "The calculation keeps the crystal's symmetry, so it could miss a gap that needs orbitals or charges to order, or atoms to pair.", "The remaining notes are on the crystal's structure and ground state.", "Without a U, r²SCAN can turn an insulating sulfide or selenide with moments into a metal, as r²SCAN did GaV₄S₈ in our tests, though most such metals had no gap in HSE06 either.", "r²SCAN can give a metal moments that are too large, or that the real one lacks, and can choose the wrong order."], "caution": "The crystal's structure or ground state is in some doubt; see the notes after the results.", "values": {"band_gap_eV": 0.0, "gap_of_one_spin_eV": 2.07}, "structure": {"cell": {"a": 10.031}, "sites": [["Co", "16e", 0.3785, 0.3785, 0.3785], ["Mn", "4a", 0, 0, 0], ["Se", "16e", 0.138, 0.138, 0.138], ["Se", "16e", 0.6117, 0.6117, 0.6117]], "relaxed_in": "r²SCAN", "starting_structure": "a calculated one from the Alexandria database"}, "ground_state": {"method": "r²SCAN", "program": "dft", "energy_above_hull_meV_per_atom": 42, "band_gap_eV": 0.0, "magnetic_order": "ferromagnetic"}, "notes_on_the_results": {"notes": ["It is a half-metal in HSE06: the minority spin has a gap of 2.07 eV, with the Fermi level about 0.2 eV above the gap's lower edge.", "In r²SCAN it is a half-metal too.", "The remaining notes are on the crystal's structure and ground state.", "The Mn ions lie on a symmetry axis and, by a rough count from the net moment, may have their d level partly filled. Uniform strains that split it led to no clearly lower state, but no run started from a Jahn–Teller distortion that alternates from ion to ion. So r²SCAN could have missed a gap that needs such a distortion, or an order of the orbitals or charges."]}, "run_times": {"this_property": ["HSE06 single point with band energies, 2 runs (13 atoms, 4×4×4 k-mesh, bands at 4 k-points, spin-polarised): 3.9 to 5.0 min each on 16 vCPUs (AMD EPYC).", "PBEsol+U single point, 2 runs (13 atoms, 2×2×2 k-mesh, spin-polarised): 7 to 10 s each on 4 vCPUs (AMD EPYC).", "PBEsol+U search for the lowest filling of the orbitals (13 atoms, 2×2×2 k-mesh, spin-polarised, light settings): 46 s on 4 vCPUs (AMD EPYC).", "Together these used 2.5 vCPU-hours."]}}